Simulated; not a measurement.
{"formula": "C6H16N2O7P2Zn", "space_group": "P-1", "property": "relaxed structure and formation energy", "method": {"name": "r²SCAN+rVV10", "program": "dft", "known_error": "On molecular and organic crystals with hydrogen in our tests, none with a Hubbard U, it put 14 formation energies 0.1 eV per atom below their measured enthalpies, and made volumes 5% too small, on average. Its competing phases and elements may have used one too. Put on one zero, their energies agreed within 0.13 meV per atom in nine of ten, but about one magnetic run in fifty ended in another state."}, "notes": ["The hull is built from a list of measured and predicted phases of these elements, in the same method. Most of those were relaxed by a learned potential and then loosely by DFT, which in a few left the potential's cell as it was.", "The formation energy leaves out zero-point energy, which matters with so much hydrogen, and in our tests those of compounds rich in N–H bonds lay 0.06 to 0.19 eV per atom below their measured enthalpies.", "An organic compound can lie far above the hull and still keep, since its bonds change only over high barriers.", "The groups are judged by their atoms' distances, and leave out bonds to metals.", "A label such as N1 counts that element's sites, in the structure's order.", "The formation energy is relative to N₂ molecules, H₂ molecules, hcp Zn, graphite, black P (measured enthalpies usually start from red P or else from white P, which lies higher) and O₂ molecules.", "Our list of phases has no other structure of this formula, so none was compared.", "The gap in r²SCAN+rVV10 is typically 20 to 30% too narrow, by our tests."], "values": {"formation_energy_eV_per_atom": -0.77, "energy_above_hull_meV_per_atom": 131, "cohesive_energy_eV_per_atom": 4.36, "band_gap_eV": 5.57, "gap_is_direct": false, "least_direct_gap_eV": 5.71, "density_g_per_cm3": 2.1, "volume_Å3_per_atom": 8.28, "magnetic_order": "none", "covalent_groups_of_non_metals_per_formula_unit": {"C6H14N2O6P2": 1, "H2O": 1}, "dimensions_of_bonding": 3, "is_polar": false, "nearest_neighbours_Å": {"H–O": 0.97, "N–H": 1.06, "H–C": 1.09, "P–O": 1.51, "Zn–O": 1.92}, "neighbours": {"N1 and N2": "1 H at 1.06 to 1.07 Å and 3 C at 1.49 to 1.50 Å", "H1, H2, H4, H6, H7, H8, H9, H10, H11, H13, H15 and H16": "1 C at 1.09 to 1.10 Å", "H3 and H14": "1 N at 1.06 to 1.07 Å, facing 1 O at 1.58 to 1.65 Å (N–H···O 162 to 163°)", "H5 and H12": "1 O at 0.97 Å, facing 1 O at 1.87 to 1.94 Å (O–H···O 152 to 156°)", "Zn": "4 O (2 at 1.92, 1 at 1.94 and 1 at 1.95 Å) [ZnO₄ tetrahedron, angles 104 to 120°]", "C1, C2, C5 and C6": "2 H at 1.09 Å (108 to 110° apart), 1 N at 1.49 to 1.50 Å and 1 C at 1.51 Å (N–C–C 110 to 112°)", "C3 and C4": "2 H at 1.09 to 1.10 Å (109 to 110° apart), 1 N at 1.49 Å and 1 P at 1.82 to 1.83 Å (N–C–P 114 to 118°)", "P1 and P2": "3 O at 1.51 to 1.54 Å and 1 C at 1.82 to 1.83 Å", "O1 and O7": "1 P at 1.51 Å", "O2, O3, O5 and O6": "1 P at 1.53 to 1.54 Å and 1 Zn at 1.92 to 1.95 Å (P–O–Zn 117 to 140°)", "O4": "2 H at 0.97 Å (101° apart)"}, "lowest_mixture_of_other_formulas": [{"formula": "NH4ZnPO4", "space_group": "P6_3", "share_of_atoms": 0.324, "formation_energy_eV_per_atom": -1.46}, {"formula": "CH4", "space_group": "I-43m", "share_of_atoms": 0.294, "formation_energy_eV_per_atom": -0.258, "structure_is_from": "the Materials Project"}, {"formula": "(NH4)4P4O12", "space_group": "Cmce", "share_of_atoms": 0.265, "formation_energy_eV_per_atom": -1.334, "structure_is_from": "the Materials Project"}, {"formula": "C", "share_of_atoms": 0.118}], "energy_above_that_mixture_meV_per_atom": 131}, "structure": {"cell": {"a": 8.307, "b": 8.695, "c": 8.796, "alpha": 64.4, "beta": 86.28, "gamma": 79.35}, "sites": [["N", "2i", 0.1413, 0.4713, 0.4019], ["N", "2i", 0.3514, 0.9731, 0.0943], ["H", "2i", 0.0211, 0.2842, 0.389], ["H", "2i", 0.0772, 0.2471, 0.5962], ["H", "2i", 0.0928, 0.5633, 0.2815], ["H", "2i", 0.1099, 0.93, 0.1391], ["H", "2i", 0.163, 0.9202, 0.6303], ["H", "2i", 0.1924, 0.4671, 0.6334], ["H", "2i", 0.1947, 0.9851, 0.2864], ["H", "2i", 0.2273, 0.6556, 0.4566], ["H", "2i", 0.2658, 0.947, 0.8887], ["H", "2i", 0.2958, 0.2926, 0.3339], ["H", "2i", 0.3202, 0.1518, 0.8405], ["H", "2i", 0.3239, 0.8372, 0.5895], ["H", "2i", 0.3621, 0.3084, 0.5153], ["H", "2i", 0.3897, 0.8373, 0.1702], ["H", "2i", 0.444, 0.1928, 0.0715], ["H", "2i", 0.4737, 0.0132, 0.2722], ["Zn", "2i", 0.2562, 0.5726, 0.9252], ["C", "2i", 0.026, 0.3447, 0.4742], ["C", "2i", 0.143, 0.5642, 0.5107], ["C", "2i", 0.1832, 0.0161, 0.1525], ["C", "2i", 0.3091, 0.3809, 0.3885], ["C", "2i", 0.3554, 0.012, 0.9117], ["C", "2i", 0.4765, 0.0528, 0.1363], ["P", "2i", 0.0755, 0.2399, 0.0468], ["P", "2i", 0.4467, 0.5251, 0.256], ["O", "2i", 0.0276, 0.2807, 0.8689], ["O", "2i", 0.0719, 0.7643, 0.8363], ["O", "2i", 0.1909, 0.3527, 0.0584], ["O", "2i", 0.2503, 0.9485, 0.5489], ["O", "2i", 0.3723, 0.6184, 0.0782], ["O", "2i", 0.3952, 0.6033, 0.7323], ["O", "2i", 0.4645, 0.6584, 0.3182]], "relaxed_in": "r²SCAN+rVV10", "before_relaxation": {"source": "a measured one from the Crystallography Open Database", "space_group": "P-1", "cell": {"a": 8.317, "b": 8.883, "c": 8.956, "alpha": 64.18, "beta": 86.29, "gamma": 79.11}, "sites": [["N", "2i", 0.1407, 0.476, 0.4002], ["N", "2i", 0.3509, 0.975, 0.0939], ["H", "2i", 0.0228, 0.2948, 0.3992], ["H", "2i", 0.0705, 0.2621, 0.579], ["H", "2i", 0.1025, 0.5544, 0.2975], ["H", "2i", 0.1129, 0.9518, 0.1387], ["H", "2i", 0.1859, 0.9221, 0.6358], ["H", "2i", 0.1878, 0.4823, 0.6174], ["H", "2i", 0.1898, 0.9944, 0.2669], ["H", "2i", 0.2134, 0.6486, 0.4614], ["H", "2i", 0.2722, 0.9624, 0.8887], ["H", "2i", 0.3005, 0.3065, 0.3428], ["H", "2i", 0.326, 0.1365, 0.8468], ["H", "2i", 0.347, 0.8805, 0.5693], ["H", "2i", 0.36, 0.3253, 0.495], ["H", "2i", 0.3799, 0.8601, 0.1508], ["H", "2i", 0.4539, 0.1742, 0.075], ["H", "2i", 0.4779, 0.0217, 0.2527], ["Zn", "2i", 0.257, 0.5714, 0.9265], ["C", "2i", 0.028, 0.3492, 0.4716], ["C", "2i", 0.1429, 0.5644, 0.509], ["C", "2i", 0.1823, 0.0229, 0.1497], ["C", "2i", 0.3098, 0.3882, 0.3851], ["C", "2i", 0.3536, 0.0145, 0.9125], ["C", "2i", 0.4786, 0.0513, 0.1349], ["P", "2i", 0.0782, 0.2446, 0.0435], ["P", "2i", 0.4452, 0.5297, 0.2508], ["O", "2i", 0.0291, 0.283, 0.8702], ["O", "2i", 0.0667, 0.7558, 0.8406], ["O", "2i", 0.1976, 0.3508, 0.0528], ["O", "2i", 0.2533, 0.9434, 0.5545], ["O", "2i", 0.3703, 0.6185, 0.077], ["O", "2i", 0.396, 0.5959, 0.7372], ["O", "2i", 0.4617, 0.6606, 0.3105]]}}, "measured": ["Measured at 93 K: a = 8.317 Å, b = 8.883 Å, c = 8.956 Å, α = 64.18°, β = 86.29° and γ = 79.11° (Groves et al., Dalton transactions, 2005; COD 7008411). The relaxed volume is 3.7% smaller. In the measured cell, the relaxed fractional coordinates put every atom but H within 0.09 Å of its measured place, and every H within 0.43 Å. A measured place of H is often rough, above all where it was found with X-rays, which hardly see H and put it too near the atom that it is bonded to."], "notes_on_the_results": {"notes": ["DFT reaches this structure both by itself and after a learned potential has taken the relaxation's first steps. No distortion of lower symmetry was looked for, except any that an order of spins or orbitals brings, so the crystal may be unstable against one.", "Through its 4 O, Zn shares corners with 4 P. Through its 3 O, each P shares corners with 2 Zn. That count leaves out N and C.", "No moments survive from a start with parallel spins.", "The band gap is indirect, from the zone-boundary point k = (0.5, 0, −0.5) to Γ. The least direct gap lies at a point near k = (−0.17, 0.11, 0.12). Here k is in the reciprocal axes of the conventional cell."]}, "run_times": {"relaxation_and_ground_state": ["The learned potential PET-MAD, first guess at the structure, which DFT may not use (68 atoms): 46 s on 4 vCPUs (AMD EPYC).", "r²SCAN+rVV10 single point, 2 runs (68 atoms, 3×3×3 k-mesh, spin-polarised): 21 to 24 s each on 16 vCPUs (AMD EPYC).", "r²SCAN+rVV10 relaxation, 4 runs (68 atoms): from 21 s (12 k-points, 9 steps) to 46 s (3×3×3 k-mesh, 12 steps) on 16 vCPUs (AMD EPYC), summing to 2.3 min.", "r²SCAN+rVV10 single point with band energies, 3 runs (68 atoms, 3×3×3 k-mesh): from 20 s (bands at 44 k-points) to 33 s (bands at 107 k-points) on 16 vCPUs (AMD EPYC), summing to 76 s.", "Together these used 72 vCPU-minutes."]}}